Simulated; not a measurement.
{"formula": "AgCuCdSiSe4", "space_group": "I-4", "property": "point defect", "of": {"defect": "Pm on Cd's site"}, "method": {"name": "HSE06 supercell at one k-point, with the atoms held where r²SCAN left them after a search in PBEsol, and corrected for its size, with the 4f electrons of Pm held in the core, as many as Pm³⁺ has", "program": "VASP 6.6.1, with our DFT code for the band gap and the permittivities, and pydefect 0.10.1 for the correction", "known_error": "This sort of defect wasn't checked systematically, but donors' levels deeper than 0.1 eV were 0.3 eV from measured ones on average, and anion vacancies' 0.5 eV; any level at which the 4f shell of Pm gains or loses an electron is missing, and so is any charge that needs one."}, "notes": ["Charges from +1 to −1 were calculated, in a supercell of 48 atoms whose images lie 10.8 Å apart. There, at one mean-value k-point, away from Γ, VASP relaxed eleven defect structures with PBEsol, and then, with r²SCAN, the best at each charge that the defect held. A relaxation stops, often at its first step in the second functional, once it is predicted to gain under 4 meV more in the first or 8 meV in the second, and that gain is counted. One that runs out of steps may have up to 50 meV left. The size correction (after Kumagai and Oba) uses a static permittivity of 10.1 to 11.6 by axis.", "Only the nearest neighbours are listed, so longer bonds may be left out.", "A shallow level's depth isn't the hybrid's own, since the model takes its mass and permittivity from the study in r²SCAN.", "The remaining notes are on the crystal's structure and ground state.", "r²SCAN puts Cu's and Ag's filled d levels too high, so such a compound's gap is typically 0.6 to 1.1 eV too narrow, and can close."], "values": {"host_band_gap_eV": 1.37, "stable_charges": [1, 0], "transition_levels": [{"charges": "+1/0", "above_valence_band_eV": 1.36, "below_conduction_band_eV": 0.01, "kind": "shallow donor"}]}, "structure": {"cell": {"a": 5.832, "c": 11.269}, "sites": [["Ag", "2a", 0, 0, 0], ["Cu", "2b", 0, 0, 0.5], ["Cd", "2c", 0, 0.5, 0.25], ["Si", "2d", 0, 0.5, 0.75], ["Se", "8g", 0.2054, 0.2622, 0.6265]], "relaxed_in": "r²SCAN", "starting_structure": "a calculated one from the Open Quantum Materials Database"}, "ground_state": {"method": "r²SCAN", "program": "our DFT code", "energy_above_hull_meV_per_atom": 12, "magnetic_order": "none"}, "notes_on_the_results": {"notes": ["VASP then ran HSE06 on two of the defect's structures and on the perfect cell, with the atoms held. Those are the states that were stable in r²SCAN or might become so, and the hybrid hasn't tested any other charge. The valence-band top is the perfect cell's highest level, moved by r²SCAN's step from its k-point to the true top, and the gap of 1.4 eV is HSE06's by our DFT code.", "As the Fermi level rises through the gap, the defect's charge goes from +1 to 0. (+1/0) is shallow: no deeper state of its electron was found, and a hydrogen-like model with a calculated band mass of 0.13 free-electron masses binds it by roughly 0.014 eV. No negative state was found to be stable in the gap.", "Counting from the valence-band top, the study from r²SCAN's energies, in the same gap, has (+1/0) shallow, about 0.014 eV from the conduction-band bottom by a hydrogen-like model.", "At a charge of +1, it has 4 Se at 2.84 Å, where Cd had 4 Se at 2.69 Å.", "The 4f electrons of Pm are held in the core, so any band edge, level or trapping that they would bring is left out. At a charge of −1 the extra electrons spread widely from each of the search's usual starting structures that settled in PBEsol, whose conduction band lies too low. So three distorted starting structures were relaxed again at a k-point where that band lies 0.46 eV higher. The lowest structure that kept those electrons localised was relaxed in r²SCAN at the usual k-point, and kept them there too."]}, "run_times": {"this_property": ["Our DFT code, r²SCAN single point (8 atoms, 4×4×4 k-mesh): 8 s on 4 vCPUs (AMD EPYC).", "Our DFT code, HSE06 single point with band energies (8 atoms, 75 k-points, bands at 1 k-point): 58 s on 16 vCPUs (AMD EPYC).", "Our DFT code, r²SCAN single point with band energies (8 atoms, 5×5×5 k-mesh, bands at 4 k-points): 15 s on 4 vCPUs (AMD EPYC).", "Our DFT code, r²SCAN DFPT Γ-point phonons, permittivity and Born charges with their ground state (8 atoms, 200 k-points, further k-points of its own for the field's response): 75 s on 16 vCPUs (AMD EPYC).", "pydefect, finite-size charge corrections, 14 runs: 2 to 3 s each on 4 vCPUs (AMD EPYC), summing to 37 s.", "Its runs, timed or not, include those on the perfect crystal, and the semilocal search for the defect's structures."]}}